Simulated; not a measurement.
{"formula": "BaSrBi2O6", "space_group": "P2_1", "property": "electric field gradients and quadrupole couplings", "method": {"name": "r²SCAN", "program": "dft", "known_error": "In our tests on 74 crystals, 83 quadrupole couplings of various elements lay typically 10% from the measured ones, and within 25% four times in five, though small ones can be far off."}, "notes": ["The gradients are for atoms at rest. Vzz is the tensor's principal value of largest size. A coupling is the size of eQVzz/h, for the isotope's tabulated quadrupole moment Q (Stone, IAEA, INDC(NDS)-0833, 2021, and for Bi arXiv:2503.19488). A site's number counts its element's sites in the structure's order. The gradients are calculated with harder PAW data than usual, which can change the gradients at elements other than Bi by about a tenth.", "Spin–orbit coupling is left out, which can move the gradients at and beside Bi. In our tests it moved some heavy elements' by next to nothing, and Bi's in Bi₂Se₃ by over half.", "The remaining notes are on the crystal's structure and ground state.", "With spin–orbit coupling a gap in r²SCAN is usually too narrow, so it needn't be nearer the real one than the gap without."], "values": {"sites": {"Ba": {"Vzz_1e21_V_per_m2": -8.42, "asymmetry": 0.57, "isotope": "137Ba", "quadrupole_coupling_size_MHz": 48.1, "highest_NQR_line_MHz": 25.3}, "Sr": {"Vzz_1e21_V_per_m2": -4.83, "asymmetry": 0.09, "isotope": "87Sr", "quadrupole_coupling_size_MHz": 35.6, "highest_NQR_line_MHz": 5.93}, "Bi1": {"Vzz_1e21_V_per_m2": -2.66, "asymmetry": 0.74, "Vzz_axis": "at 46° to its shortest bond (to O)", "isotope": "209Bi", "quadrupole_coupling_size_MHz": 27.1, "highest_NQR_line_MHz": 4.31}, "Bi2": {"Vzz_1e21_V_per_m2": -7.81, "asymmetry": 0.44, "Vzz_axis": "at 17° to its shortest bond (to O)", "isotope": "209Bi", "quadrupole_coupling_size_MHz": 79.7, "highest_NQR_line_MHz": 13.1}, "O1": {"Vzz_1e21_V_per_m2": 11.0, "asymmetry": 0.1, "isotope": "17O", "quadrupole_coupling_size_MHz": 6.79, "highest_NQR_line_MHz": 2.03}, "O2": {"Vzz_1e21_V_per_m2": 10.5, "asymmetry": 0.07, "isotope": "17O", "quadrupole_coupling_size_MHz": 6.52, "highest_NQR_line_MHz": 1.95}, "O3": {"Vzz_1e21_V_per_m2": 10.3, "asymmetry": 0.18, "isotope": "17O", "quadrupole_coupling_size_MHz": 6.37, "highest_NQR_line_MHz": 1.9}, "O4": {"Vzz_1e21_V_per_m2": 11.2, "asymmetry": 0.04, "isotope": "17O", "quadrupole_coupling_size_MHz": 6.93, "highest_NQR_line_MHz": 2.08}, "O5": {"Vzz_1e21_V_per_m2": 10.9, "asymmetry": 0.02, "isotope": "17O", "quadrupole_coupling_size_MHz": 6.72, "highest_NQR_line_MHz": 2.02}, "O6": {"Vzz_1e21_V_per_m2": 10.8, "asymmetry": 0.04, "isotope": "17O", "quadrupole_coupling_size_MHz": 6.69, "highest_NQR_line_MHz": 2.01}}}, "structure": {"cell": {"a": 6.044, "b": 6.135, "c": 8.67, "beta": 90.56}, "sites": [["Ba", "2a", 0.2417, 0, 0.0014], ["Sr", "2a", 0.2616, 0.9242, 0.5], ["Bi", "2a", 0.2472, 0.4691, 0.2604], ["Bi", "2a", 0.2482, 0.4681, 0.7407], ["O", "2a", 0.0378, 0.7737, 0.7784], ["O", "2a", 0.0523, 0.7549, 0.2186], ["O", "2a", 0.1491, 0.5071, 0.4962], ["O", "2a", 0.3175, 0.4534, 0.0224], ["O", "2a", 0.4436, 0.193, 0.3128], ["O", "2a", 0.4763, 0.1717, 0.6884]], "relaxed_in": "r²SCAN", "starting_structure": "a guess, made by putting other elements into another crystal's structure, and relaxing or resizing it with learned potentials"}, "ground_state": {"method": "r²SCAN", "program": "dft", "energy_above_hull_meV_per_atom": 4, "magnetic_order": "none"}, "notes_on_the_results": {"notes": ["By Löwdin's projections, Bi1's p orbital along the axis of Vzz holds 0.57 electrons, and the two across it 0.57 each on average; Bi2's p orbital along the axis of Vzz holds 0.54 electrons, and the two across it 0.53 each on average. These counts move charge from anions to cations, so they compare only between sites with like neighbours, and to about 0.03 electron. In our tests an imbalance of under 0.2 electron followed the gradient poorly.", "The remaining notes are on the crystal's structure and ground state.", "At its size, the gap in r²SCAN is typically 20 to 40% too narrow, by our tests, and can be under half the real one."]}, "run_times": {"this_property": ["r²SCAN single point with electric field gradients (20 atoms, 108 k-points, 800 eV cutoff): 46 s on 16 vCPUs (AMD EPYC).", "r²SCAN single point (20 atoms, 108 k-points): 28 s on 16 vCPUs (AMD EPYC).", "Together these used 20 vCPU-minutes."]}}